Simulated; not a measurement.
{"formula": "Rb2NiIO6", "space_group": "C2/m", "property": "relaxed structure and formation energy", "method": {"name": "r²SCAN", "program": "dft", "known_error": "On oxides and halides in our tests, it missed measured formation enthalpies by 0.07 eV per atom and volumes by 1% on average. Its competing phases and elements may have used any of our builds. Put on one zero, their energies agreed within 0.13 meV per atom in nine of ten, but about one magnetic run in fifty ended in another state."}, "notes": ["A learned potential took the relaxation's first steps, and DFT finished it. No distortion of lower symmetry was looked for, except any that an order of spins or orbitals brings, so the crystal may be unstable against one.", "The values with spin–orbit coupling rest on a further run, with no atom moved and the spins started along c. All the others leave it out.", "The hull is built from a list of measured and predicted phases of these elements, in the same method. Most of those were relaxed by a learned potential and then loosely by DFT, which in a few left the potential's cell as it was.", "In our tests the cohesive energies of 22 transition metals missed by 0.4 eV per atom on average, and a compound carries its elements' errors in proportion.", "A label such as O1 counts that element's sites, in the structure's order.", "Our list of phases has no other structure of this formula, so none was compared.", "Its gap is called direct or indirect in the zone of the magnetic cell, which is twice as large as the crystal's primitive cell and folds its bands.", "r²SCAN can choose the wrong magnetic order, or give one to a crystal that really has none."], "caution": "Some of these results are doubtful; see the notes after them.", "structure": {"cell": {"a": 10.738, "b": 6.043, "c": 5.151, "beta": 94.1}, "sites": [["Rb", "4i", 0.3299, 0, 0.7939], ["Ni", "2a", 0, 0, 0], ["I", "2c", 0, 0, 0.5], ["O", "4i", 0.1446, 0, 0.3202], ["O", "8j", 0.0611, 0.2062, 0.7606]], "relaxed_in": "r²SCAN", "before_relaxation": {"source": "a calculated one from the Alexandria database", "space_group": "P-3m1", "cell": {"a": 6.233, "c": 5.245}, "sites": [["Rb", "2d", "1/3", "2/3", 0.2286], ["Ni", "1a", 0, 0, 0], ["I", "1b", 0, 0, 0.5], ["O", "6i", 0.1374, 0.8626, 0.7299]]}}, "values": {"formation_energy_eV_per_atom": -1.047, "energy_above_hull_meV_per_atom": 69, "cohesive_energy_eV_per_atom": 3.49, "band_gap_eV": 1.18, "gap_is_direct": false, "least_direct_gap_eV": 1.19, "density_g_per_cm3": 4.51, "volume_Å3_per_atom": 16.67, "magnetic_order": "antiferromagnetic", "kind_of_order_is_decided_in_this_method": true, "net_moment_μB_per_formula_unit": 0.0, "formation_energy_with_spin_orbit_eV_per_atom": -1.038, "band_gap_with_spin_orbit_eV": 1.18, "dimensions_of_bonding": 3, "is_polar": false, "nearest_neighbours_Å": {"I–O": 1.86, "Ni–O": 1.9, "Rb–O": 3.04}, "neighbours": {"Rb": "12 O at 3.04 to 3.63 Å [distorted RbO₁₂ anticuboctahedron]", "Ni": "6 O (4 at 1.90 and 2 at 2.18 Å) [NiO₆ octahedron, uneven bonds, angles 77 to 103°]", "I": "6 O (2 at 1.86 and 4 at 1.91 Å) [IO₆ octahedron, angles 81 to 99°]", "O1": "1 I at 1.86 Å, 1 Ni at 2.18 Å (I–O–Ni 79°) and 4 Rb (1 at 3.04, 2 at 3.09 and 1 at 3.48 Å)", "O2": "1 Ni at 1.90 Å, 1 I at 1.91 Å (Ni–O–I 85°) and 4 Rb (2 at 3.07, 1 at 3.14 and 1 at 3.63 Å)"}, "shortest_distances_of_other_pairs_Å": {"Rb–Ni": 3.65, "Rb–I": 3.75}, "lowest_mixture_of_other_formulas": [{"formula": "Rb4I2O9", "space_group": "P6_3/mmc", "share_of_atoms": 0.5, "formation_energy_eV_per_atom": -1.1, "structure_is_by_analogy": true}, {"formula": "RbNi3O6", "space_group": "Cmcm", "share_of_atoms": 0.333, "formation_energy_eV_per_atom": -1.196, "structure_is_from": "our own calculations"}, {"formula": "RbIO3", "space_group": "R3m", "share_of_atoms": 0.167, "formation_energy_eV_per_atom": -1.006, "structure_is_from": "the Materials Project"}], "energy_above_that_mixture_meV_per_atom": 69}, "notes_on_the_results": {"notes": ["The crystal's relaxation began in space group P-3m1 with 10 atoms in the primitive cell, and didn't keep that symmetry.", "Through its 6 O, Ni shares faces with 2 I. Through its 6 O, I shares faces with 2 Ni. That count leaves out Rb.", "The formation energy is relative to bcc Rb, ferromagnetic fcc Ni, solid I₂ and O₂ molecules.", "The starting structure's symmetry leaves electrons in a partly filled degenerate level, so strains that split it were tried too, and led to this state.", "Without a U, the gap in r²SCAN of a compound with moments on an open d shell can be several times too narrow."]}, "run_times": {"relaxation_and_ground_state": ["The learned potential PET-OMat, first guess at the structure, which DFT may not use (10 atoms): 8 s on 4 vCPUs (Intel Xeon).", "r²SCAN single point, 12 runs: from 7 s (10 atoms, 150 k-points, light settings) to 14 s (10 atoms, 80 k-points, spin-polarised, light settings) on 4 vCPUs (Intel Xeon), summing to 2.2 min.", "r²SCAN single point, 11 runs (spin-polarised): from 6 s (10 atoms, 640 k-points) to 30 s (20 atoms, 72 k-points, light settings) on 16 vCPUs, summing to 2.4 min.", "r²SCAN relaxation, 3 runs (spin-polarised): from 23 s (10 atoms, 252 k-points, 7 steps) to 43 s (20 atoms, 144 k-points, 9 steps) on 16 vCPUs (Intel Xeon), summing to 1.8 min.", "r²SCAN single point with band energies, 3 runs (20 atoms, spin-polarised): from 11 s (24 k-points, bands at 13 k-points) to 37 s (120 k-points, bands at 63 k-points) on 16 vCPUs (Intel Xeon), summing to 72 s.", "r²SCAN+SOC single point with band energies (20 atoms, 24 k-points, bands at 13 k-points): 44 s on 16 vCPUs (Intel Xeon).", "Together these used 1.8 vCPU-hours."]}}